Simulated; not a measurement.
{"material": "amorphous SiO₂/largely crystalline HfO₂ with an oxide layer of 50% Ba and 50% P", "family": "dipole layers between amorphous silica and largely crystalline hafnia", "design": {"dopant": "P", "codopant": "Ba", "share": 50}, "added_cations_1e14_per_cm2": {"Ba": 3.63, "P": 3.63}, "method": "Learned potentials made this structure. NEP89 quenched the two films, and PET-MAD relaxed them, and then, with every mass set to 25 u, melted the middle of the stack at 5000 K, held it at 3200 K for 4.5 ps, cooled it to 1400 K in 9 ps and then to 100 K, and relaxed it. r²SCAN at 500 eV (PAW, Γ point, dipole correction) then relaxed it for up to 12 steps, towards 0.12 eV/Å. Atoms tagged 0 stayed where the potentials put them, and those tagged 2 moved as one body. The undoped stacks' and crystalline oxides' values were calculated beforehand in the DFT code, with the same PAW files. A threshold shift is the vacuum step of a blank, which is the same stack with a layer of HfO₂, less this stack's. In trials with P alone, no chain of bonds joined the silica to the hafnia in 3 of 16 cells. The shift of such a cell is that of two separate faces with the oxide between them, and not of a bonded gate stack.", "check_against_measurements": "This method missed its check: for six elements, differences between mean shifts were 0.32 V off, where 0.25 was allowed and predicting no change gives 0.44. That supports a large change's direction, and not its size. The other quantities are unchecked. No measured shift was compared for Ba. No measured shift was compared for P.", "limits": "There is no silicon channel, gate metal or fixed charge, and the layer was put at the interface by hand. The potentials have no explicit long-range electrostatics. PET-MAD's energies favour large dipoles more than r²SCAN's do, so it probably exaggerates differences between layers. The slab's free faces can set its gap. The melt's height is fixed by an assumed volume for each oxide, which the added thickness mostly repeats.", "note": "This is one small glass. Its step scatters from glass to glass by 0.6 to 1.2 V, depending on the layer, so only the mean of many is a prediction. A state's shares are as the DFT code divides it among the atoms, and another division would give other shares.", "zero_of_the_shifts": "The blank only adds HfO₂ to HfO₂, which should shift nothing, yet its vacuum step lies 0.26 ± 0.05 V from that of the stack with no layer, for an unknown cause. So the zero of these shifts is unsure by about that much, and those from the blank were mostly more negative than the measured ones.", "threshold_shift_of_all_cells_V": {"mean": -0.84, "standard_error": 0.082, "cells": 128, "mean_from_the_stack_with_no_layer": -0.575}, "r2SCAN": {"vacuum_step_hafnia_less_silica_eV": -2.391, "slab_gap_eV": 2.918, "highest_filled_state_shares": {"O": 0.94, "Si": 0.04, "Hf": 0.0, "Ba": 0.01, "P": 0.0}, "lowest_empty_state_shares": {"O": 0.4, "Si": 0.0, "Hf": 0.6, "Ba": 0.0, "P": 0.0}, "threshold_shift_V": 1.375, "largest_force_left_eV_per_angstrom": 0.185, "dopants": {"Ba": {"effective_coordination_number": 6.07, "oxygen_bond_angstrom": 2.748, "share_of_its_oxygens_on_Si": 0.5, "share_of_its_oxygens_on_Hf": 0.27}, "P": {"effective_coordination_number": 3.8, "oxygen_bond_angstrom": 1.538, "share_of_its_oxygens_on_Si": 0.12, "share_of_its_oxygens_on_Hf": 0.56}}, "Si_O_Si_bridges": 45, "oxygens_on_one_Si": 6, "O_O_bonds": 0}, "structure_from_the_learned_potentials": {"cell_angstrom": [10.5, 10.5, 30.0], "elements": "O Si O O O Si Si Si Si O O Si O O O O Si O O O O O O Si O Si O O O O O Si O O O O Si O O Si O O Si O Si Si O O O Si Si Si Si O Si Si O Si O O O Si Si O O O O O O O O O O Hf O O O Hf Hf Hf O O O Hf O O O O Hf Hf Hf Hf O Hf Hf O O O O O Hf Hf O O O Hf Hf Hf O O O O O O O Hf O O O O O O O Hf O O Hf Hf Hf O O Hf O O O O Hf O O O O O O Hf O Ba O P O Ba O O O O P O O Ba O O O O O Ba P P", "tags": "1001110111111100000110001101011101111010101110000101000111010000011100012222111221212111111121221122212122212222111211122112121221112211221122121111111111111111111111", "positions_angstrom": [[2.828, 9.0, 11.896], [4.524, 10.298, 5.819], [1.972, 4.996, 6.365], [3.306, 0.024, 9.818], [1.408, 4.63, 10.351], [3.541, 2.687, 12.514], [3.104, 3.962, 6.935], [1.385, 8.191, 11.893], [6.434, 7.884, 10.151], [0.859, 8.448, 10.353], [7.779, 8.592, 10.693], [0.102, 0.05, 12.776], [3.511, 1.045, 12.308], [7.606, 4.612, 10.738], [4.598, 0.019, 7.457], [3.506, 0.895, 5.155], [0.924, 6.164, 6.83], [7.426, 4.479, 6.212], [9.435, 8.549, 8.529], [1.268, 6.584, 12.151], [6.555, 0.118, 11.768], [1.912, 10.171, 6.76], [0.801, 6.593, 8.399], [9.848, 1.529, 6.163], [0.518, 8.95, 13.032], [8.289, 4.732, 12.162], [3.828, 8.836, 5.595], [7.619, 3.49, 13.004], [4.62, 3.964, 6.268], [2.515, 3.451, 13.466], [3.68, 5.905, 10.656], [10.422, 7.562, 9.367], [3.237, 8.404, 8.113], [5.008, 2.719, 13.365], [9.917, 4.598, 12.173], [3.926, 6.711, 13.342], [2.685, 0.058, 11.322], [7.57, 10.186, 7.412], [6.178, 4.878, 14.64], [2.565, 8.672, 6.639], [9.106, 10.471, 12.204], [9.697, 3.078, 6.57], [6.056, 3.913, 13.293], [5.611, 7.441, 11.486], [4.589, 6.265, 11.975], [2.15, 1.126, 6.038], [9.974, 0.565, 7.476], [9.91, 5.659, 6.446], [6.497, 2.114, 6.799], [3.028, 4.547, 10.046], [7.138, 0.727, 6.228], [7.931, 10.201, 11.116], [8.919, 4.444, 6.918], [8.658, 4.427, 8.536], [4.135, 9.626, 8.742], [7.285, 5.015, 9.222], [5.459, 8.907, 9.35], [0.41, 5.525, 11.238], [6.092, 4.233, 8.414], [1.131, 0.5, 11.536], [2.488, 2.455, 6.934], [8.942, 10.105, 8.294], [6.124, 3.7, 6.871], [1.508, 7.546, 6.156], [8.492, 1.073, 5.384], [6.878, 6.595, 9.231], [8.569, 0.303, 9.711], [9.825, 6.417, 10.385], [3.309, 4.565, 8.4], [6.03, 0.002, 5.283], [0.724, 1.404, 5.306], [3.551, 3.271, 10.943], [3.593, 2.73, 23.027], [5.343, 3.847, 23.308], [0.096, 5.257, 22.826], [5.336, 5.218, 24.777], [3.697, 6.755, 19.151], [7.115, 0.27, 20.781], [7.192, 5.383, 20.65], [7.096, 1.264, 24.417], [7.094, 0.007, 22.836], [0.123, 9.022, 19.398], [1.842, 10.468, 24.789], [5.364, 2.901, 19.302], [7.09, 7.981, 23.018], [5.358, 9.362, 21.208], [1.892, 9.367, 21.169], [1.862, 6.62, 21.017], [1.974, 7.996, 19.519], [3.576, 0.183, 20.704], [0.112, 5.352, 20.7], [1.776, 2.789, 19.466], [3.581, 5.258, 22.826], [8.985, 2.62, 18.847], [8.847, 3.846, 23.311], [8.84, 5.221, 24.778], [0.043, 3.881, 19.25], [5.426, 4.095, 21.081], [8.848, 10.468, 24.787], [5.344, 10.469, 24.791], [5.341, 9.099, 23.318], [3.598, 5.418, 20.739], [3.59, 0.006, 22.834], [0.849, 6.262, 18.834], [0.096, 2.731, 23.028], [3.587, 6.509, 24.412], [1.844, 3.848, 23.314], [0.095, 0.134, 20.655], [0.095, 0.008, 22.83], [0.089, 7.982, 23.021], [5.347, 2.411, 24.837], [1.836, 7.661, 24.841], [1.829, 4.073, 21.152], [8.843, 4.236, 21.23], [5.36, 1.392, 20.67], [3.595, 1.262, 24.417], [0.274, 1.333, 19.024], [9.055, 6.635, 20.452], [6.712, 9.473, 19.037], [1.846, 2.411, 24.845], [5.341, 7.658, 24.839], [7.162, 3.879, 19.164], [8.79, 1.356, 20.626], [7.088, 6.511, 24.407], [3.271, 0.636, 16.387], [7.086, 5.257, 22.822], [5.261, 7.937, 19.683], [8.841, 9.099, 23.314], [0.095, 1.26, 24.418], [4.741, 2.644, 17.237], [5.359, 6.575, 21.102], [8.7, 8.143, 19.146], [7.097, 2.732, 23.024], [8.837, 7.661, 24.838], [3.598, 3.943, 19.331], [8.516, 5.432, 15.377], [1.839, 9.099, 23.315], [3.589, 7.982, 23.027], [3.621, 9.257, 19.278], [1.894, 1.359, 20.92], [1.84, 5.219, 24.788], [8.845, 2.412, 24.844], [8.643, 9.327, 21.02], [0.089, 6.513, 24.411], [0.202, 0.894, 14.122], [0.507, 0.064, 16.537], [6.963, 6.929, 19.14], [0.535, 6.765, 17.366], [9.259, 2.353, 17.017], [10.231, 3.471, 14.939], [1.517, 7.978, 17.325], [7.84, 6.05, 13.041], [6.767, 7.332, 14.919], [3.475, 1.398, 18.871], [7.386, 6.017, 14.603], [7.068, 1.289, 18.599], [8.608, 9.94, 17.728], [5.482, 9.446, 13.655], [9.576, 7.278, 17.484], [6.305, 10.322, 16.585], [0.835, 5.738, 16.315], [5.466, 4.897, 12.168], [2.168, 2.71, 17.303], [3.35, 5.201, 15.221], [7.152, 10.432, 17.774], [3.445, 1.801, 17.288]]}, "structure_after_r2SCAN": {"cell_angstrom": [10.5, 10.5, 30.0], "elements": "O Si O O O Si Si Si Si O O Si O O O O Si O O O O O O Si O Si O O O O O Si O O O O Si O O Si O O Si O Si Si O O O Si Si Si Si O Si Si O Si O O O Si Si O O O O O O O O O O Hf O O O Hf Hf Hf O O O Hf O O O O Hf Hf Hf Hf O Hf Hf O O O O O Hf Hf O O O Hf Hf Hf O O O O O O O Hf O O O O O O O Hf O O Hf Hf Hf O O Hf O O O O Hf O O O O O O Hf O Ba O P O Ba O O O O P O O Ba O O O O O Ba P P", "tags": "1001110111111100000110001101011101111010101110000101000111010000011100012222111221212111111121221122212122212222111211122112121221112211221122121111111111111111111111", "positions_angstrom": [[2.794, 8.95, 11.803], [4.524, 10.298, 5.819], [1.972, 4.996, 6.365], [3.275, 0.044, 9.75], [1.382, 4.576, 10.299], [3.516, 2.577, 12.393], [3.104, 3.962, 6.935], [1.385, 8.088, 11.84], [6.438, 7.833, 10.067], [0.86, 8.373, 10.32], [7.748, 8.579, 10.634], [0.045, -0.052, 12.538], [3.283, 0.957, 12.25], [7.474, 4.861, 10.742], [4.598, 0.019, 7.457], [3.506, 0.895, 5.155], [0.924, 6.164, 6.83], [7.426, 4.479, 6.212], [9.435, 8.549, 8.529], [1.226, 6.494, 12.109], [6.467, 0.142, 11.622], [1.912, 10.171, 6.76], [0.801, 6.593, 8.399], [9.848, 1.529, 6.163], [0.499, 8.885, 12.946], [8.22, 4.639, 12.127], [3.828, 8.836, 5.595], [7.583, 3.234, 12.662], [4.62, 3.964, 6.268], [2.602, 3.412, 13.374], [3.69, 5.796, 10.69], [10.396, 7.539, 9.339], [3.237, 8.404, 8.113], [5.014, 2.39, 13.122], [9.844, 4.519, 12.033], [3.989, 6.847, 13.261], [2.566, -0.015, 11.192], [7.57, 10.186, 7.412], [6.331, 4.168, 14.692], [2.565, 8.672, 6.639], [8.999, 10.362, 12.178], [9.697, 3.078, 6.57], [6.071, 3.564, 13.182], [5.73, 7.225, 11.391], [4.624, 6.187, 11.972], [2.15, 1.126, 6.038], [9.974, 0.565, 7.476], [9.91, 5.659, 6.446], [6.497, 2.114, 6.799], [3.008, 4.487, 10.022], [7.138, 0.727, 6.228], [7.849, 10.186, 11.041], [8.919, 4.444, 6.918], [8.658, 4.427, 8.536], [4.135, 9.626, 8.742], [7.278, 5.07, 9.165], [5.416, 8.889, 9.392], [0.361, 5.473, 11.158], [6.092, 4.233, 8.414], [0.987, 0.35, 11.236], [2.488, 2.455, 6.934], [8.942, 10.105, 8.294], [6.124, 3.7, 6.871], [1.508, 7.546, 6.156], [8.492, 1.073, 5.384], [6.902, 6.65, 9.028], [8.569, 0.308, 9.699], [9.781, 6.391, 10.334], [3.309, 4.565, 8.4], [6.03, 0.002, 5.283], [0.724, 1.404, 5.306], [3.527, 3.158, 10.83], [4.076, 2.16, 22.221], [5.826, 3.277, 22.503], [0.58, 4.687, 22.021], [5.82, 4.648, 23.972], [4.15, 6.17, 18.305], [7.552, -0.296, 19.988], [7.672, 4.852, 19.853], [7.579, 0.694, 23.612], [7.577, -0.563, 22.03], [0.602, 8.498, 18.65], [2.325, 9.898, 23.984], [5.854, 2.328, 18.523], [7.574, 7.411, 22.213], [5.846, 8.766, 20.396], [2.387, 8.794, 20.384], [2.341, 6.051, 20.194], [2.442, 7.465, 18.733], [4.059, -0.39, 19.911], [0.594, 4.821, 19.885], [2.256, 2.219, 18.697], [4.065, 4.688, 22.021], [9.441, 2.147, 18.201], [9.33, 3.276, 22.506], [9.323, 4.65, 23.973], [0.57, 3.376, 18.439], [5.882, 3.526, 20.308], [9.332, 9.898, 23.982], [5.827, 9.899, 23.986], [5.824, 8.529, 22.513], [4.078, 4.848, 19.928], [4.073, -0.564, 22.029], [1.194, 5.824, 18.025], [0.579, 2.161, 22.223], [4.07, 5.939, 23.606], [2.327, 3.278, 22.509], [0.568, -0.403, 19.882], [0.578, -0.562, 22.025], [0.573, 7.412, 22.216], [5.83, 1.841, 24.032], [2.319, 7.091, 24.036], [2.315, 3.511, 20.36], [9.335, 3.652, 20.397], [5.809, 0.834, 19.93], [4.078, 0.691, 23.612], [0.74, 0.823, 18.305], [9.523, 6.085, 19.685], [7.141, 8.934, 18.223], [2.329, 1.84, 24.039], [5.824, 7.088, 24.034], [7.603, 3.367, 18.407], [9.243, 0.779, 19.884], [7.572, 5.941, 23.602], [3.754, 0.074, 15.61], [7.569, 4.687, 22.017], [5.726, 7.358, 18.82], [9.325, 8.529, 22.509], [0.579, 0.69, 23.613], [5.228, 2.036, 16.49], [5.811, 6.011, 20.264], [9.148, 7.639, 18.395], [7.581, 2.162, 22.218], [9.32, 7.091, 24.033], [4.082, 3.382, 18.529], [8.594, 4.845, 15.556], [2.322, 8.529, 22.509], [4.072, 7.412, 22.222], [4.098, 8.688, 18.479], [2.391, 0.79, 20.164], [2.323, 4.649, 23.983], [9.328, 1.841, 24.039], [9.098, 8.761, 20.236], [0.573, 5.943, 23.606], [0.348, 0.856, 13.785], [0.881, -0.402, 15.844], [7.469, 6.393, 18.395], [0.929, 6.403, 16.581], [9.627, 1.824, 16.403], [10.587, 3.258, 14.478], [2.034, 7.505, 16.568], [7.835, 5.713, 13.316], [6.585, 6.529, 15.396], [3.937, 0.803, 18.102], [7.405, 5.398, 14.863], [7.466, 0.775, 17.909], [9.073, 9.503, 17.07], [5.269, 9.483, 13.448], [10.028, 7.019, 16.645], [6.824, 9.892, 15.807], [1.161, 5.396, 15.51], [5.352, 4.78, 12.401], [2.644, 2.124, 16.563], [3.79, 5.216, 15.126], [7.618, 9.962, 17.031], [3.921, 1.233, 16.528]]}, "run_times": ["melt and quench of 2 cells with the learned potential PET-MAD, 64 runs (166 atoms): 2,567 to 7,205 s each on 4 vCPUs (AMD EPYC, Intel Xeon).", "r²SCAN relaxation, 128 runs (166 atoms): 124 to 1,775 s each on 16 vCPUs (AMD EPYC, Intel Xeon).", "HSE06 single point, 4 runs (166 atoms): 391 to 830 s each on 16 vCPUs (AMD EPYC)."]}